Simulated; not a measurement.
{"formula": "Na3AuCl6", "space_group": "P2_1/c", "property": "Mössbauer parameters", "of": {"nucleus": "197Au"}, "method": {"name": "r²SCAN+rVV10", "program": "dft", "known_error": "Those of linear gold(I) were 11 to 38% too small, and those of square-planar gold(III) up to 1.9 mm/s off, most of all where the measured one is near zero."}, "notes": ["Spin–orbit coupling is left out, which can move the gradients at and beside Au. In our tests it moved some heavy elements' by next to nothing, and Bi's in Bi₂Se₃ by over half.", "The remaining notes are on the crystal's structure and ground state.", "In our tests on compounds of Rh, Ir, Pd, Pt or Au with oxygen or a halogen, the gap in r²SCAN+rVV10 was typically 30 to 50% narrower than HSE06's, which may itself be too wide."], "structure": {"cell": {"a": 4.265, "b": 7.908, "c": 14.461, "beta": 101.63}, "sites": [["Na", "2a", 0, 0, 0], ["Na", "4e", 0.3626, 0.2196, 0.7439], ["Au", "2d", 0.5, 0, 0.5], ["Cl", "4e", 0.0907, 0.5313, 0.6917], ["Cl", "4e", 0.2295, 0.567, 0.1177], ["Cl", "4e", 0.4584, 0.7247, 0.446]], "relaxed_in": "r²SCAN+rVV10", "starting_structure": "a calculated one from the Alexandria database"}, "values": {"sites": {"Au": {"isomer_shift_mm_per_s": null, "quadrupole_splitting_mm_per_s": 0.44, "Vzz_1e21_V_per_m2": 3.77, "asymmetry": 0.8, "Vzz_axis": "towards a neighbouring Cl"}}}, "ground_state": {"method": "r²SCAN+rVV10", "program": "dft", "energy_above_hull_meV_per_atom": 44, "magnetic_order": "none"}, "notes_on_the_results": {"notes": ["The parameters are for atoms at rest. Velocities are for the γ ray of 77.3 keV. The splitting has the sign of eQVzz, for the ground level's tabulated quadrupole moment Q of +547 mb (Stone, IAEA, INDC(NDS)-0833, 2021).", "At Au the isomer shift comes out as +0.19 mm/s.", "By Löwdin's projections in the DFT code, Au's d orbitals hold 9.25 electrons, and dxy + dx²−y² − (dxz + dyz)/2 − dz² is +0.29, with z along the axis of Vzz. These counts move charge from anions to cations, so they compare only between sites with like neighbours, and to about 0.03 electron. A positive imbalance makes Vzz more positive, but uneven p orbitals, which aren't counted, often outweigh it.", "The isomer shift is against a source in Pt, from the density at the nucleus by a straight line that is fitted to the measured shifts of 12 sites. It misses those by nearly a fifth of their range, so the shift isn't given as a value."]}, "run_times": {"this_property": ["r²SCAN+rVV10 single point with electric field gradients (20 atoms, 84 k-points): 52 s on 4 vCPUs (Intel Xeon).", "r²SCAN+rVV10 single point (20 atoms, 84 k-points): 21 s on 16 vCPUs (Intel Xeon).", "Together these used 9.1 vCPU-minutes."]}}